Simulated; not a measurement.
{"material": "amorphous Ti₀.₈Al₀.₂O₁.₆₃N₀.₁₈ on GaN", "family": "amorphous insulators on GaN and silicon carbide", "design": {"channel": "GaN", "host": "Ti", "guest": "Al", "share": 0.2, "nitrogen": 0.1}, "what": "one cell of amorphous Ti₀.₈Al₀.₂O₁.₆₃N₀.₁₈", "formula": "Al8Ti32N8O64", "method": "Quenched from the melt with the learned potential PET-MAD, which also gave the vibrations, and relaxed with its cell in r²SCAN (our DFT code). The gap with vibrations is from one snapshot, so its difference from the gap at rest is noisy. A gap is at Γ. It passes over one filled level for every 20 anions, and up to as many empty ones that are spread over fewer than ten atoms. The optical permittivity is from r²SCAN in VASP.", "check_against_measurements": {"summary": "Barriers for holes were compared with 18 photoemission values from three groups, mostly of simple oxides on GaN. A change of insulator within one group's values was 0.63 eV off, against 1.03 eV for predicting no change, but among the metal oxides alone it was hardly better than predicting no change. Barriers for electrons failed the same check (1.6 eV off, no better than no change), and oxynitrides, the interface's own dipole and the other properties are unchecked.", "properties": {"barrier for holes": {"bar": "missed, with an error in a change of 0.63 eV, where 0.5 was allowed and predicting no change gives 1.03", "least_change_taken_as_resolved": "0.65 eV"}}, "failed": {"barrier for electrons": "an error in a change of 1.63 eV, against a bar of 0.50 and 1.60 for predicting no change"}}, "known_limit": "Against 12 measured cases on GaN and SiC, ten of this method's conduction edges were within about 0.8 eV, as often high as low. MgO's was about 3 eV too low, and that of an oxide of Al and Ti 1.5 eV too high. So a change in the barrier for electrons between insulators was no better than predicting none.", "caveats": ["By our own rule, a cell is partly crystallised if its cations' strongest Bragg peak is over half a perfect crystal's. Glassy ones have 0.15 to 0.4 of it, and some lie between.", "The hybrid's gaps of these glasses can miss those of real films by about 2 eV either way. Silica's is 9.9 eV against a measured 8.9 (Afanas'ev and Stesmans, 2000), and MgO's barriers on GaN are 2.3 eV for holes and 0.1 for electrons, against a measured 1.2 and 2.8 (Supardan and colleagues, 2019)."], "quench_ps": 13.8, "partly_crystallised": false, "gap_ev": {"r2scan": 2.931, "hse06": 4.001, "dielectric_dependent_pbe0": 4.44, "dielectric_dependent_pbe0_with_vibrations": 4.468}, "cations": {"Al": {"anions_around": 4.125, "median_bond_angstrom": 1.798}, "Ti": {"anions_around": 5.188, "median_bond_angstrom": 1.932}}, "largest_force_left_ev_angstrom": 0.025, "structure_from_learned_potential": {"lattice_angstrom": [[11.328, 0.0, 0.0], [0.0, 11.328, 0.0], [0.0, 0.0, 11.328]], "sites_fractional": [["O", 0.6224, 0.0367, 0.7249], ["O", 0.5727, 0.7137, 0.3287], ["O", 0.9179, 0.2725, 0.4022], ["Ti", 0.8471, 0.3266, 0.737], ["O", 0.778, 0.9304, 0.9183], ["Ti", 0.1872, 0.5615, 0.84], ["Ti", 0.4904, 0.3433, 0.5325], ["O", 0.3501, 0.4101, 0.482], ["Ti", 0.6374, 0.9042, 0.9989], ["O", 0.0588, 0.6433, 0.7869], ["O", 0.4119, 0.911, 0.785], ["O", 0.7535, 0.6261, 0.784], ["N", 0.1118, 0.4413, 0.4548], ["O", 0.3244, 0.8182, 0.3174], ["O", 0.6873, 0.9172, 0.3851], ["Ti", 0.2615, 0.9781, 0.3644], ["Ti", 0.1701, 0.7324, 0.2673], ["Ti", 0.5968, 0.8795, 0.7071], ["O", 0.8365, 0.0454, 0.546], ["Ti", 0.3155, 0.1147, 0.5919], ["O", 0.2607, 0.5989, 0.3386], ["Al", 0.2251, 0.3149, 0.4448], ["Ti", 0.411, 0.0744, 0.8822], ["Ti", 0.6576, 0.6441, 0.9103], ["O", 0.9474, 0.6596, 0.5635], ["O", 0.2197, 0.2551, 0.591], ["O", 0.5238, 0.56, 0.8839], ["O", 0.1319, 0.4551, 0.94], ["Ti", 0.6372, 0.7927, 0.476], ["O", 0.8638, 0.1603, 0.7763], ["N", 0.142, 0.2245, 0.8619], ["O", 0.4043, 0.8454, 0.0275], ["Al", 0.4689, 0.3174, 0.0484], ["O", 0.1357, 0.0273, 0.1355], ["N", 0.7352, 0.8212, 0.6221], ["O", 0.6323, 0.7387, 0.0594], ["Ti", 0.9185, 0.9651, 0.9842], ["O", 0.7797, 0.3326, 0.182], ["Al", 0.1141, 0.2167, 0.7023], ["N", 0.5886, 0.7947, 0.8576], ["O", 0.3603, 0.4275, 0.0482], ["Al", 0.3296, 0.5762, 0.0747], ["N", 0.51, 0.8463, 0.5661], ["O", 0.5904, 0.3732, 0.4169], ["O", 0.3759, 0.1252, 0.732], ["Ti", 0.31, 0.2054, 0.2207], ["Ti", 0.2613, 0.5619, 0.5113], ["Ti", 0.9634, 0.404, 0.508], ["Al", 0.0241, 0.9687, 0.2223], ["N", 0.4016, 0.6526, 0.5028], ["O", 0.2714, 0.0236, 0.9587], ["O", 0.0526, 0.9664, 0.8877], ["Ti", 0.7533, 0.3945, 0.0268], ["O", 0.2034, 0.825, 0.7145], ["Ti", 0.6128, 0.3157, 0.2691], ["Ti", 0.4116, 0.6836, 0.3368], ["O", 0.0342, 0.6511, 0.3039], ["O", 0.6959, 0.9458, 0.1446], ["O", 0.8933, 0.8219, 0.4145], ["O", 0.8339, 0.3759, 0.8862], ["O", 0.2179, 0.2303, 0.0815], ["O", 0.0138, 0.4087, 0.1972], ["O", 0.4006, 0.227, 0.9402], ["O", 0.1899, 0.5801, 0.1476], ["Ti", 0.1165, 0.1178, 0.9874], ["Al", 0.8704, 0.8879, 0.5563], ["O", 0.5434, 0.0303, 0.9603], ["O", 0.8484, 0.4635, 0.63], ["O", 0.7836, 0.7074, 0.2506], ["O", 0.1196, 0.9013, 0.3317], ["O", 0.9543, 0.1146, 0.0243], ["Ti", 0.8799, 0.6641, 0.3735], ["O", 0.8776, 0.4894, 0.3841], ["Al", 0.8909, 0.3732, 0.279], ["O", 0.186, 0.8041, 0.1258], ["Ti", 0.3538, 0.7871, 0.599], ["O", 0.2992, 0.6461, 0.9321], ["O", 0.6152, 0.4805, 0.22], ["Ti", 0.1359, 0.4792, 0.2644], ["O", 0.2459, 0.1481, 0.384], ["O", 0.4398, 0.6298, 0.1739], ["O", 0.1854, 0.7178, 0.5199], ["O", 0.1443, 0.0687, 0.6671], ["Ti", 0.2425, 0.3322, 0.9398], ["O", 0.9916, 0.8707, 0.6549], ["N", 0.8941, 0.0304, 0.2953], ["Ti", 0.6251, 0.6339, 0.1886], ["O", 0.9949, 0.3043, 0.6497], ["Ti", 0.4275, 0.5241, 0.7574], ["O", 0.9343, 0.882, 0.1249], ["O", 0.7334, 0.5519, 0.0343], ["O", 0.4089, 0.6897, 0.7281], ["O", 0.3059, 0.9572, 0.5182], ["O", 0.7284, 0.6402, 0.4847], ["Ti", 0.7903, 0.8946, 0.2612], ["Ti", 0.8015, 0.6268, 0.6285], ["Ti", 0.8239, 0.1298, 0.396], ["Ti", 0.7532, 0.113, 0.6772], ["O", 0.6144, 0.333, 0.0037], ["Al", 0.1039, 0.9429, 0.7414], ["O", 0.4444, 0.1909, 0.5241], ["O", 0.517, 0.4371, 0.6637], ["O", 0.2364, 0.5531, 0.6724], ["O", 0.2359, 0.3453, 0.2858], ["O", 0.6894, 0.1832, 0.334], ["Ti", 0.2851, 0.9291, 0.0963], ["Ti", 0.4205, 0.781, 0.8745], ["O", 0.3441, 0.0278, 0.2213], ["N", 0.4641, 0.2592, 0.2032], ["Ti", 0.0832, 0.7235, 0.6479], ["O", 0.3174, 0.425, 0.8202], ["O", 0.7192, 0.2643, 0.6469]]}, "structure_after_r2scan": {"lattice_angstrom": [[11.528, 0.048, 0.021], [0.048, 11.222, 0.154], [0.021, 0.154, 11.384]], "sites_fractional": [["O", 0.6456, 0.0107, 0.7323], ["O", 0.5516, 0.7136, 0.347], ["O", 0.9129, 0.2667, 0.4054], ["Ti", 0.8576, 0.3073, 0.7367], ["O", 0.7875, 0.9216, 0.9294], ["Ti", 0.1978, 0.5808, 0.8358], ["Ti", 0.4807, 0.3714, 0.5203], ["O", 0.3387, 0.4372, 0.4802], ["Ti", 0.6433, 0.8984, 0.9963], ["O", 0.0732, 0.6808, 0.8121], ["O", 0.3821, 0.9031, 0.8081], ["O", 0.7223, 0.621, 0.7687], ["N", 0.1054, 0.4419, 0.4554], ["O", 0.3208, 0.8445, 0.3106], ["O", 0.6928, 0.9154, 0.3871], ["Ti", 0.2602, 0.9981, 0.373], ["Ti", 0.1338, 0.7505, 0.3104], ["Ti", 0.6309, 0.8528, 0.7147], ["O", 0.84, 0.0358, 0.5377], ["Ti", 0.33, 0.1241, 0.5939], ["O", 0.2411, 0.6164, 0.3276], ["Al", 0.2281, 0.3248, 0.4456], ["Ti", 0.4085, 0.068, 0.8881], ["Ti", 0.6613, 0.6299, 0.9172], ["O", 0.9416, 0.6542, 0.5889], ["O", 0.2329, 0.2666, 0.5952], ["O", 0.5352, 0.539, 0.9011], ["O", 0.1414, 0.4596, 0.917], ["Ti", 0.641, 0.7899, 0.4757], ["O", 0.8802, 0.137, 0.7694], ["N", 0.1599, 0.2237, 0.8563], ["O", 0.3938, 0.8411, 0.0465], ["Al", 0.4786, 0.3144, 0.0382], ["O", 0.1319, 0.0263, 0.1347], ["N", 0.7538, 0.8068, 0.6139], ["O", 0.6329, 0.7209, 0.0644], ["Ti", 0.934, 0.9585, 0.9795], ["O", 0.7789, 0.3293, 0.1867], ["Al", 0.1275, 0.2185, 0.6986], ["N", 0.5846, 0.7887, 0.8701], ["O", 0.3713, 0.4256, 0.036], ["Al", 0.3316, 0.5677, 0.0809], ["N", 0.5293, 0.8337, 0.5886], ["O", 0.5771, 0.3937, 0.3999], ["O", 0.3955, 0.1154, 0.7312], ["Ti", 0.3108, 0.2234, 0.2169], ["Ti", 0.2241, 0.5757, 0.5024], ["Ti", 0.9611, 0.3963, 0.5095], ["Al", 0.0182, 0.9818, 0.2246], ["N", 0.3612, 0.6839, 0.5048], ["O", 0.2765, 0.0252, 0.9786], ["O", 0.0666, 0.9589, 0.8807], ["Ti", 0.7655, 0.3801, 0.0237], ["O", 0.2084, 0.826, 0.6812], ["Ti", 0.6111, 0.3195, 0.2638], ["Ti", 0.3889, 0.7012, 0.3396], ["O", 0.0203, 0.6404, 0.285], ["O", 0.6824, 0.932, 0.1495], ["O", 0.9018, 0.8122, 0.4044], ["O", 0.845, 0.3448, 0.8866], ["O", 0.2198, 0.2383, 0.0753], ["O", 0.0104, 0.3964, 0.1973], ["O", 0.4065, 0.2282, 0.9335], ["O", 0.1897, 0.5436, 0.1266], ["Ti", 0.1291, 0.1178, 0.9853], ["Al", 0.8829, 0.8786, 0.546], ["O", 0.5438, 0.0214, 0.9575], ["O", 0.8499, 0.451, 0.6294], ["O", 0.7682, 0.7085, 0.2512], ["O", 0.112, 0.9298, 0.3467], ["O", 0.9635, 0.1087, 0.0129], ["Ti", 0.8669, 0.656, 0.3613], ["O", 0.874, 0.4849, 0.3822], ["Al", 0.8897, 0.368, 0.28], ["O", 0.1732, 0.8, 0.1593], ["Ti", 0.3666, 0.7986, 0.6165], ["O", 0.3051, 0.6493, 0.9448], ["O", 0.6207, 0.4872, 0.1964], ["Ti", 0.1254, 0.4846, 0.2514], ["O", 0.2479, 0.164, 0.3925], ["O", 0.4283, 0.6289, 0.1858], ["O", 0.1299, 0.7142, 0.4848], ["O", 0.1608, 0.0712, 0.6635], ["Ti", 0.2524, 0.3363, 0.9299], ["O", 0.9975, 0.875, 0.6485], ["N", 0.8823, 0.04, 0.2855], ["Ti", 0.6011, 0.6403, 0.2022], ["O", 0.002, 0.2946, 0.6468], ["Ti", 0.4516, 0.523, 0.7664], ["O", 0.9346, 0.8861, 0.1324], ["O", 0.7658, 0.5376, 0.0042], ["O", 0.398, 0.6779, 0.7423], ["O", 0.3291, 0.9697, 0.5175], ["O", 0.7307, 0.6362, 0.4761], ["Ti", 0.7891, 0.8964, 0.2563], ["Ti", 0.7938, 0.6171, 0.6257], ["Ti", 0.8155, 0.1296, 0.3951], ["Ti", 0.7668, 0.0953, 0.6758], ["O", 0.6252, 0.3243, 0.0054], ["Al", 0.1121, 0.9412, 0.7305], ["O", 0.4465, 0.2154, 0.5235], ["O", 0.5291, 0.4526, 0.6498], ["O", 0.1858, 0.5753, 0.6608], ["O", 0.24, 0.357, 0.2867], ["O", 0.6787, 0.1888, 0.3444], ["Ti", 0.278, 0.9214, 0.1229], ["Ti", 0.4172, 0.7788, 0.8959], ["O", 0.3325, 0.0473, 0.2273], ["N", 0.4667, 0.2646, 0.1974], ["Ti", 0.0777, 0.7162, 0.6523], ["O", 0.324, 0.4399, 0.8015], ["O", 0.7314, 0.2486, 0.6511]]}, "run_times": ["r²SCAN and HSE06 on the channel's crystal in our DFT code (4 atoms): 11 s on 16 vCPUs (Intel Xeon).", "melt, quench and vibrations of the glass with PET-MAD, 6 runs (112 atoms): 1,138 to 1,196 s each on 4 vCPUs (Intel Xeon).", "r²SCAN relaxation of the glass in our DFT code, 6 runs (112 atoms): 337 to 763 s each on 16 vCPUs (AMD EPYC, Intel Xeon).", "levels of the glass in our DFT code, once with HSE06 and twice with dielectric-dependent PBE0, 6 runs (112 atoms): 339 to 1,018 s each on 16 vCPUs (AMD EPYC).", "melt and quench of the insulator on the channel with PET-MAD, 10 runs (289 atoms): 732 to 1,384 s each on 16 vCPUs (AMD EPYC, Intel Xeon).", "r²SCAN relaxation of the stack in our DFT code, 10 runs (379 atoms): 357 to 1,357 s each on 16 vCPUs (AMD EPYC, Intel Xeon)."]}